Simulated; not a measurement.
{"formula": "BaInBi", "space_group": "P3m1", "property": "refractive index and optical absorption", "method": {"name": "r²SCAN+rVV10 by independent particles, moved to HSE06's gap, without excitons, local fields, phonons or spin–orbit coupling", "program": "dft", "known_error": "In our test on PbTe, whose gap spin–orbit coupling nearly closes, this method falsely made it a solar cell of 28% efficiency."}, "notes": ["The onsets share the error of HSE06's gap. In our tests on 56 compounds of Tl, Pb or Bi, HSE06 without spin–orbit coupling missed the measured gap by 0.5 eV on average, and was usually too wide.", "Coordinates of k are in the reciprocal axes of the conventional cell.", "The remaining notes are on the crystal's structure and ground state.", "The ground state's two gaps alone don't show whether spin–orbit coupling has inverted the bands.", "Without spin–orbit coupling, the gap in r²SCAN+rVV10 of a compound of Pb, Bi or Po can be far wider than the real one, as it is in PbTe and Bi₂Te₃.", "With spin–orbit coupling a gap in r²SCAN+rVV10 is usually too narrow, unless the bands are inverted, so it needn't be nearer the real one than the gap without."], "caution": "Some of these results are doubtful; see the notes after them.", "values": {"refractive_index_at_long_wavelengths": 4.72, "electronic_permittivity": 22.3, "refractive_index_at_589_nm": 3.99, "refractive_index_at_589_nm_by_polarisation": {"across c": 4.24, "along c": 3.45}, "birefringence_at_long_wavelengths": 0.968, "birefringence_at_589_nm": 0.794, "abbe_number": null, "onset_of_direct_absorption_at_1_per_μm_eV": 0.69, "onset_above_band_gap_eV": 0.06, "onset_of_direct_absorption_at_10_per_μm_eV": 0.75, "direct_absorption_at_589_nm_per_μm": 44, "efficiency_of_an_ideal_solar_cell_0.5_μm_thick_by_direct_absorption_percent": 20.1}, "structure": {"cell": {"a": 4.881, "c": 5.402}, "sites": [["Ba", "1a", 0, 0, 0], ["In", "1b", "1/3", "2/3", 0.3742], ["Bi", "1c", "2/3", "1/3", 0.5986]], "relaxed_in": "r²SCAN+rVV10", "starting_structure": "a calculated one from the Alexandria database"}, "ground_state": {"method": "r²SCAN+rVV10", "program": "dft", "energy_above_hull_meV_per_atom": 48, "magnetic_order": "none"}, "notes_on_the_results": {"notes": ["Spin–orbit coupling takes much of HSE06's gap, so this spectrum, which lacks it, may be far from the real one.", "Every transition is moved up by 0.08 eV, which makes the least direct gap 0.69 eV, as in HSE06. The band gap in HSE06 is 0.63 eV, and without phonons nothing is absorbed between the two.", "The transition across r²SCAN+rVV10's least direct gap, at a point near k = (0.16, 0, 0.3), is allowed: its Kane energy 2|p|²/m is 2.16 eV, as a mean over polarisations (2.2 across c and 2.0 along c).", "Up to 8 eV, the mean ε₂, smoothed by 0.1 eV, has peaks of 19 at 0.9 eV and 19 at 2.8 eV.", "Light of 589 nm lies above the direct gap, so the index there is the real part of a complex one, which we haven't tested and which can change fast with the wavelength. The mean index doesn't rise from 656 nm to 486, where it is 4.23 and 3.56, so it has no Abbe number.", "Sunlight (AM1.5G) offers 61.3 mA/cm² above the band gap of 0.63 eV, of which a film 500 nm thick on a mirror, with no reflection at its front, absorbs 60.8 by direct transitions. With only the radiative loss of a perfect absorber with that gap, a film's efficiency would be 20.1%.", "Spin–orbit coupling, which is left out, narrows the least direct gap by 0.39 eV, and may move the onsets by as much. A solar cell's efficiency could be far from this one.", "Spin–orbit coupling may invert these bands, which would make this spectrum's edge false."]}, "run_times": {"this_property": ["HSE06 single point with band energies (3 atoms, 144 k-points, bands at 6 k-points): 19 s on 16 vCPUs (AMD EPYC).", "r²SCAN+rVV10 single point with independent-particle optics (3 atoms, 7×7×7 k-mesh, 44 bands, k·p interpolation between the k-points): 28 s on 4 vCPUs (AMD EPYC).", "r²SCAN+rVV10 single point with independent-particle optics (3 atoms, 7×7×7 k-mesh, 1 k-point for the optics, 11 empty bands): 13 s on 4 vCPUs (AMD EPYC).", "Together these used 7.8 vCPU-minutes."]}}